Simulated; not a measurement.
{"formula": "CoAsP", "space_group": "P2_1/c", "property": "elastic stiffness", "method": {"name": "r²SCAN, from the stresses under strains of about 1% with the atoms relaxed, at 0 K", "program": "dft", "known_error": "In our tests of r²SCAN on semiconductors and insulators without moments, the bulk modulus was typically 6% from the measured one (167 crystals), and the shear modulus 4%, mostly too high (57)."}, "notes": ["The constants are the independent ones, in Voigt's notation, with x along a and y in the plane of a and b.", "The first three moduli are a polycrystal's, as Hill's means of Reuss's and Voigt's bounds, and they give the sound speeds and the Debye temperature. The hydrostatic bulk modulus is a single crystal's, in the limit of zero pressure. The minimum conductivity is Cahill's estimate of what vibrations alone would carry in the same solid fully disordered, at high temperature, and isn't the crystal's.", "An elastically stable crystal can still have unstable vibrations."], "structure": {"cell": {"a": 5.714, "b": 5.678, "c": 5.745, "beta": 114.64}, "sites": [["Co", "4e", 0.2168, 0.0095, 0.2097], ["As", "4e", 0.3431, 0.6274, 0.1382], ["P", "4e", 0.154, 0.1338, 0.8264]], "relaxed_in": "r²SCAN", "starting_structure": "a calculated one from the Alexandria database"}, "values": {"bulk_modulus_GPa": 158, "shear_modulus_GPa": 122, "young_modulus_GPa": 292, "poisson_ratio": 0.19, "elastically_stable": true, "elastic_constants_GPa": {"C11": 336, "C12": 56.4, "C13": 76.2, "C22": 394, "C23": 54.5, "C33": 329, "C44": 115, "C55": 97.7, "C66": 141, "C15": 20.3, "C25": -12.5, "C35": -50.5, "C46": -31.9}, "density_g_per_cm3": 6.46, "hydrostatic_bulk_modulus_GPa": 156, "bulk_modulus_bounds_GPa": [156, 159], "shear_modulus_bounds_GPa": [116, 129], "universal_anisotropy_index": 0.59, "bulk_over_shear_modulus": 1.29, "young_moduli_along_x_y_z_GPa": [302, 378, 278], "linear_compressibilities_along_x_y_z_per_TPa": [2.04, 1.95, 2.41], "longitudinal_sound_speed_km_per_s": 7.05, "transverse_sound_speed_km_per_s": 4.35, "mean_sound_speed_km_per_s": 4.8, "debye_temperature_K": 591, "minimum_lattice_thermal_conductivity_W_per_m_K": 1.5}, "ground_state": {"method": "r²SCAN", "program": "dft", "energy_above_hull_meV_per_atom": 0, "magnetic_order": "none"}, "notes_on_the_results": {"notes": ["The remaining notes are on the crystal's structure and ground state.", "At its size, the gap in r²SCAN is typically 20 to 40% too narrow, by our tests, and can be under half the real one."]}, "run_times": {"this_property": ["r²SCAN relaxation in a fixed cell for the elastic constants, 2 runs (12 atoms, 300 k-points, 5 steps): 23 to 35 s each on 16 vCPUs (AMD EPYC).", "r²SCAN relaxation in a fixed cell for the elastic constants, 5 runs (12 atoms, 300 k-points): from 72 s (5 steps) to 3.3 min (4 steps) on 4 vCPUs (Intel Xeon), summing to 12 min.", "r²SCAN relaxation in a fixed cell for the elastic constants (12 atoms, 300 k-points, 4 steps): 4 s on one H100 GPU.", "Together these used 63 vCPU-minutes and 4 s of an H100."]}}